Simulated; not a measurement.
{"formula": "Ag2Au8Ga", "space_group": "C2/m", "property": "plasma frequency and Fermi velocity", "method": {"name": "r²SCAN", "program": "The DFT code and BoltzTraP2 26.3.1", "known_error": "In our tests on 28 metals, its plasma frequencies missed the measured ones by 13% in the median and were mostly too high, most of all in the magnets Fe and FeSn, at 1.7 and 2.6 times the measured."}, "notes": ["BoltzTraP2 interpolated the bands from 2570 irreducible k-points. The sums over the Fermi surface are at 300 K, without spin–orbit coupling. The plasma frequency is Drude's, unscreened. All electrons are taken to have one mean free path λ, which isn't calculated. Correlations that make electrons heavier are left out."], "values": {"plasma_frequency_eV": 6.52, "rms_fermi_velocity_1e5_m_per_s": 10.2, "resistivity_times_mean_free_path_1e-16_ohm_m2": 12.4, "lowest_plasma_frequency_eV": 6.23, "highest_plasma_frequency_eV": 6.81, "resistivity_times_mean_free_path_along_best_axis_1e-16_ohm_m2": 11.6, "resistivity_times_mean_free_path_along_worst_axis_1e-16_ohm_m2": 13.5}, "structure": {"cell": {"a": 14.838, "b": 4.124, "c": 6.517, "beta": 106.79}, "sites": [["Ag", "4i", 0.2749, 0, 0.3693], ["Au", "4i", 0.0895, 0, 0.4348], ["Au", "4i", 0.1817, 0, 0.9075], ["Au", "4i", 0.3666, 0, 0.8281], ["Au", "4i", 0.4521, 0, 0.2769], ["Ga", "2a", 0, 0, 0]], "relaxed_in": "r²SCAN", "starting_structure": "a calculated one from the Alexandria database"}, "ground_state": {"method": "r²SCAN", "program": "dft", "energy_above_hull_meV_per_atom": 32, "magnetic_order": "none"}, "notes_on_the_results": {"notes": ["The plasma frequency is 6.81 eV along b, 6.49 at 23° from [10−1] and 6.23 at 21° from [101], with a root mean square of 6.52. On their own k-mesh, these sums have 0.27 states per eV and atom at the Fermi level.", "The resistivity times λ is 11.6 × 10⁻¹⁶ Ω m² along b, 12.4 at 4° from [10−1] and 13.5 at 24° from the normal to the ab plane, with a harmonic mean of 12.4."]}, "run_times": {"this_property": ["r²SCAN single point with band energies, 10 runs (11 atoms, 240 k-points): from 12 s (bands at 121 k-points) to 47 s (bands at 857 k-points) on 16 vCPUs (AMD EPYC), summing to 4.2 min.", "BoltzTraP2, band interpolation and Boltzmann transport, 4 runs (11 atoms, 5 bands): from 10 s (121 irreducible k-points) to 45 s (2,570 irreducible k-points) on 4 vCPUs (AMD EPYC), summing to 83 s.", "Together these used 73 vCPU-minutes."]}}